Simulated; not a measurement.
{"formula": "SrMo2O4(PO4)2", "space_group": "P2_1/c", "property": "electric field gradients and quadrupole couplings", "method": {"name": "r²SCAN", "program": "dft", "known_error": "In our tests on 74 crystals, 83 quadrupole couplings of various elements lay typically 10% from the measured ones, and within 25% four times in five, though small ones can be far off."}, "notes": ["The gradients are for atoms at rest. Vzz is the tensor's principal value of largest size. A coupling is the size of eQVzz/h, for the isotope's tabulated quadrupole moment Q (Stone, IAEA, INDC(NDS)-0833, 2021). A site's number counts its element's sites in the structure's order.", "The remaining notes are on the crystal's structure and ground state.", "The gap in r²SCAN is typically 20 to 30% too narrow, by our tests."], "caution": "Some of these results are doubtful; see the notes after them.", "values": {"sites": {"Sr": {"Vzz_1e21_V_per_m2": -4.34, "asymmetry": 0.64, "isotope": "87Sr", "quadrupole_coupling_size_MHz": 32.0, "highest_NQR_line_MHz": 5.16}, "Mo1": {"Vzz_1e21_V_per_m2": 11.9, "asymmetry": 0.87, "isotope": "95Mo", "quadrupole_coupling_size_MHz": 6.34, "highest_NQR_line_MHz": 1.71}, "Mo2": {"Vzz_1e21_V_per_m2": -10.1, "asymmetry": 0.73, "isotope": "95Mo", "quadrupole_coupling_size_MHz": 5.36, "highest_NQR_line_MHz": 1.48}, "P1": {"Vzz_1e21_V_per_m2": -1.94, "asymmetry": 0.9}, "P2": {"Vzz_1e21_V_per_m2": 1.05, "asymmetry": 0.82}, "O1": {"Vzz_1e21_V_per_m2": 9.86, "asymmetry": 0.53, "Vzz_axis": "at 16° to its shortest bond (to P)", "isotope": "17O", "quadrupole_coupling_size_MHz": 6.1, "highest_NQR_line_MHz": 1.74}, "O2": {"Vzz_1e21_V_per_m2": 9.9, "asymmetry": 0.25, "Vzz_axis": "at 16° to its shortest bond (to P)", "isotope": "17O", "quadrupole_coupling_size_MHz": 6.13, "highest_NQR_line_MHz": 1.82}, "O3": {"Vzz_1e21_V_per_m2": 9.19, "asymmetry": 0.37, "Vzz_axis": "towards a neighbouring P", "isotope": "17O", "quadrupole_coupling_size_MHz": 5.69, "highest_NQR_line_MHz": 1.66}, "O4": {"Vzz_1e21_V_per_m2": 5.78, "asymmetry": 0.32, "Vzz_axis": "at 80° to its shortest bond (to Mo)", "isotope": "17O", "quadrupole_coupling_size_MHz": 3.58, "highest_NQR_line_MHz": 1.05}, "O5": {"Vzz_1e21_V_per_m2": 9.45, "asymmetry": 0.06, "Vzz_axis": "towards a neighbouring P", "isotope": "17O", "quadrupole_coupling_size_MHz": 5.85, "highest_NQR_line_MHz": 1.75}, "O6": {"Vzz_1e21_V_per_m2": 8.87, "asymmetry": 0.32, "Vzz_axis": "towards a neighbouring P", "isotope": "17O", "quadrupole_coupling_size_MHz": 5.49, "highest_NQR_line_MHz": 1.62}, "O7": {"Vzz_1e21_V_per_m2": 4.54, "asymmetry": 0.21, "Vzz_axis": "at 80° to its shortest bond (to Mo)", "isotope": "17O", "quadrupole_coupling_size_MHz": 2.81, "highest_NQR_line_MHz": 0.836}, "O8": {"Vzz_1e21_V_per_m2": 5.75, "asymmetry": 0.3, "Vzz_axis": "at 83° to its shortest bond (to Mo)", "isotope": "17O", "quadrupole_coupling_size_MHz": 3.56, "highest_NQR_line_MHz": 1.05}, "O9": {"Vzz_1e21_V_per_m2": 9.56, "asymmetry": 0.1, "Vzz_axis": "towards a neighbouring P", "isotope": "17O", "quadrupole_coupling_size_MHz": 5.92, "highest_NQR_line_MHz": 1.77}, "O10": {"Vzz_1e21_V_per_m2": 4.99, "asymmetry": 0.29, "Vzz_axis": "at 83° to its shortest bond (to Mo)", "isotope": "17O", "quadrupole_coupling_size_MHz": 3.09, "highest_NQR_line_MHz": 0.912}, "O11": {"Vzz_1e21_V_per_m2": 10.5, "asymmetry": 0.18, "Vzz_axis": "towards a neighbouring P", "isotope": "17O", "quadrupole_coupling_size_MHz": 6.5, "highest_NQR_line_MHz": 1.94}, "O12": {"Vzz_1e21_V_per_m2": 10.4, "asymmetry": 0.15, "Vzz_axis": "towards a neighbouring P", "isotope": "17O", "quadrupole_coupling_size_MHz": 6.46, "highest_NQR_line_MHz": 1.93}}}, "structure": {"cell": {"a": 6.345, "b": 12.307, "c": 11.829, "beta": 92.12}, "sites": [["Sr", "4e", 0.0057, 0.1255, 0.236], ["Mo", "4e", 0.2526, 0.1292, 0.5952], ["Mo", "4e", 0.2532, 0.6152, 0.5992], ["P", "4e", 0.243, 0.1231, 0.9583], ["P", "4e", 0.2423, 0.5653, 0.8887], ["O", "4e", 0.0584, 0.0827, 0.8799], ["O", "4e", 0.066, 0.6478, 0.9106], ["O", "4e", 0.1927, 0.0458, 0.4384], ["O", "4e", 0.2153, 0.6341, 0.4566], ["O", "4e", 0.2315, 0.2457, 0.9717], ["O", "4e", 0.2406, 0.0642, 0.0719], ["O", "4e", 0.233, 0.743, 0.6547], ["O", "4e", 0.2363, 0.0092, 0.6673], ["O", "4e", 0.2589, 0.5436, 0.7617], ["O", "4e", 0.2758, 0.225, 0.6998], ["O", "4e", 0.446, 0.0929, 0.8958], ["O", "4e", 0.4477, 0.6154, 0.9391]], "relaxed_in": "r²SCAN", "starting_structure": "a calculated one from the Open Quantum Materials Database"}, "ground_state": {"method": "r²SCAN", "program": "dft", "energy_above_hull_meV_per_atom": 0, "magnetic_order": "none"}, "notes_on_the_results": {"notes": ["By Löwdin's projections, O11's p orbital along the axis of Vzz holds 1.51 electrons, and the two across it 1.76 each on average; O12's p orbital along the axis of Vzz holds 1.52 electrons, and the two across it 1.76 each on average; O2's p orbital along the axis of Vzz holds 1.53 electrons, and the two across it 1.76 each on average. These counts move charge from anions to cations, so they compare only between sites with like neighbours, and to about 0.03 electron. In our tests such counts followed large changes of a gradient, but not always those of about 10%.", "Where the asymmetry is near 1, Vzz's sign and axis say little."]}, "run_times": {"this_property": ["r²SCAN single point with electric field gradients (68 atoms, 54 k-points): 54 s on 16 vCPUs (Intel Xeon).", "r²SCAN single point (68 atoms, 54 k-points): 66 s on 16 vCPUs (AMD EPYC).", "Together these used 32 vCPU-minutes."]}}